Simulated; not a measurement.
{"formula": "Sr3Si2As4", "space_group": "C2/c", "property": "point defect", "of": {"defect": "S on As's site", "site": ["As", "8f", 0.245, 0.4334, 0.2523]}, "method": {"name": "r²SCAN+rVV10 supercell at one k-point, searched from several starting structures in PBEsol, corrected for its size, and set against HSE06's band edges", "program": "VASP 6.6.1, with our DFT code for the band edges and the permittivity, and pydefect 0.10.1 for the correction", "known_error": "Twenty donors' levels were 0.15 eV from measured ones on average, but the seven deeper than 0.1 eV were 0.4 off and the worst 1.4; formation energies were 0.5 eV off for Schottky and Frenkel pairs, nearly all in halides, and a like calculation of neutral oxygen vacancies was 0.8 eV off."}, "notes": ["Charges from +1 to −1 were calculated, in a supercell of 54 atoms whose images lie 10.5 Å apart. There, at one mean-value k-point, away from Γ, VASP relaxed eleven defect structures with PBEsol, and then, with r²SCAN+rVV10, the best at each charge that the defect held. A relaxation stops, often at its first step in the second functional, once it is predicted to gain under 4 meV more in the first or 8 meV in the second, and that gain is counted. One that runs out of steps may have up to 50 meV left. The size correction (after Kumagai and Oba) uses a static permittivity of 13.2 to 15.1 by axis. Of two sites it is on the one that is lowest at a charge of +1, by 0.47 eV in PBEsol. Its other charges were started only there, and on another site its levels may differ.", "Only the nearest neighbours are listed, so longer bonds may be left out.", "The remaining notes are on the crystal's structure and ground state.", "The gap in r²SCAN+rVV10 is typically 20 to 30% too narrow, by our tests."], "structure": {"cell": {"a": 9.197, "b": 16.824, "c": 7.373, "beta": 122.49}, "sites": [["Sr", "4e", 0, 0.0582, 0.25], ["Sr", "4e", 0, 0.5655, 0.25], ["Sr", "4e", 0, 0.8136, 0.25], ["Si", "8f", 0.1514, 0.3209, 0.3441], ["As", "8f", 0.245, 0.4334, 0.2523], ["As", "8f", 0.2467, 0.1968, 0.2816]], "relaxed_in": "r²SCAN+rVV10", "starting_structure": "a measured one from the Crystallography Open Database"}, "values": {"host_band_gap_eV": 1.49, "stable_charges": [1, 0], "transition_levels": [{"charges": "+1/0", "above_valence_band_eV": 1.47, "below_conduction_band_eV": 0.03, "kind": "shallow donor"}], "formation_energy_with_fermi_level_at_valence_band_top_eV": {"+1": -0.11, "0": 1.36, "-1": 3.13}, "formation_energy_with_fermi_level_in_mid_gap_eV": 0.64, "growth_for_these_energies": {"favours_the_defect": "most", "chemical_potentials_from_elements_at_0_K_eV": {"S": -2.25, "As": -0.23}, "in_equilibrium_with": ["elemental Si", "solid SiAs (structure by analogy)", "solid SrS from the Materials Project"]}}, "ground_state": {"method": "r²SCAN+rVV10", "program": "our DFT code", "energy_above_hull_meV_per_atom": 0, "magnetic_order": "none"}, "notes_on_the_results": {"notes": ["Aligned by the mean electrostatic potential, HSE06's valence-band top lies 0.21 eV below r²SCAN+rVV10's, and its conduction-band bottom 0.12 eV above r²SCAN+rVV10's, whose gap is 1.16 eV with the supercell's settings. Unless it is said below, a deep level stays put while those edges move, so its depth changes by that edge's shift.", "The level (+1/0) is shallow: no deeper state of its electron was found by a search that began in PBEsol, and a hydrogen-like model with a calculated band mass of 0.41 free-electron masses binds it by roughly 0.027 eV. No negative state was found to be stable in the gap (though the crossing (+1/−1) lies only 0.13 eV inside the conduction band).", "At a charge of +1, it has 1 Si at 2.23 Å, where As had 1 Si at 2.33 Å.", "At a charge of −1 it or the atoms near it can rearrange, but the best such structure that was found misses being stable by 0.28 eV where it comes nearest: it has 5 Sr at 2.86 to 3.19 Å and 1 Si at 2.92 Å, where As had 1 Si at 2.33 Å and 3 Sr at 3.10 to 3.16 Å, and lies 0.5 Å off the site.", "With the Fermi level less than 0.11 eV above the valence-band top its energy is below zero, so it would form until it had pushed the Fermi level back."]}, "run_times": {"this_property": ["Our DFT code, r²SCAN single point (18 atoms, 3×3×3 k-mesh): 10 s on 4 vCPUs (AMD EPYC).", "Our DFT code, r²SCAN single point (18 atoms, 90 k-points): 10 s on 16 vCPUs (AMD EPYC).", "Our DFT code, r²SCAN single point with band energies (18 atoms, 3×3×3 k-mesh, bands at 66 k-points): 15 s on 16 vCPUs (AMD EPYC).", "Our DFT code, r²SCAN single point with band energies, 2 runs (18 atoms): 11 s (3×3×3 k-mesh, bands at 5 k-points) and 20 s (40 k-points, bands at 4 k-points) on 4 vCPUs (AMD EPYC).", "Our DFT code, HSE06 single point with band energies (18 atoms, 36 k-points, bands at 5 k-points): 3.0 min on 32 vCPUs (AMD EPYC).", "Our DFT code, r²SCAN DFPT Γ-point phonons, permittivity and Born charges with their ground state (18 atoms, 48 k-points, further k-points of its own for the field's response): 3.0 min on 16 vCPUs (AMD EPYC).", "pydefect, finite-size charge corrections, 10 runs: 3 to 5 s each on 4 vCPUs (AMD EPYC), summing to 37 s.", "Its runs, timed or not, include those on the perfect crystal, and any on an element, but not those behind its hull of competing phases."]}}